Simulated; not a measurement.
{"formula": "Lu2(CN2)3", "space_group": "R-3c", "property": "Seebeck coefficient against doping and temperature", "of": {"carriers": "electrons"}, "method": {"name": "Boltzmann equation at a constant relaxation time, on HSE06's bands with spin–orbit coupling, as our own script fitted them to its levels and r²SCAN's", "program": "The DFT code and BoltzTraP2 26.3.1", "known_error": "In our only tests with gaps over 1 eV in r²SCAN, on three oxides and TiCoSb, whose gaps reach 2.2 eV, it fell short of all 14 measured coefficients, typically by a third. Our checks add no k-points between the lines that a note describes, so a value can occasionally be off by several times what they show, above all where many bands cross near an edge, as in a supercell."}, "notes": ["Each mass is that of one parabolic band with as many electrons and the same conductivity or Seebeck coefficient.", "The values without an axis are for grains of all orientations side by side.", "While one sign of carrier conducts, the coefficient depends on how the relaxation time changes with energy, and not on its length. The second set of values has scattering in proportion to the density of states, which in doped crystals missed measurements by more, nearly always falling short, and sometimes had the wrong sign.", "Doping only moves the Fermi level in the static crystal's bands, which is crude at 10²¹ per cm³. Phonon drag and polarons are left out, and whether the crystal can be so doped or so heated isn't calculated.", "The remaining notes are on the crystal's structure and ground state.", "The gap in r²SCAN is typically 20 to 30% too narrow, by our tests."], "caution": "Some of these results are doubtful; see the notes after them.", "structure": {"cell": {"a": 6.269, "c": 29.46}, "sites": [["Lu", "12c", 0, 0, 0.1641], ["C", "18e", 0.2965, 0, 0.25], ["N", "36f", 0.0042, 0.4099, 0.9559]], "relaxed_in": "r²SCAN", "starting_structure": "a measured one from the Crystallography Open Database"}, "values": {"net_doping_per_cm3": [1e+18, 1e+19, 1e+20, 1e+21], "seebeck_coefficient_microvolt_per_K": {"300 K": [-707, -509, -312, -131], "600 K": [-777, -579, -381, -185], "900 K": [-815, -617, -418, -222]}, "seebeck_coefficient_with_scattering_by_density_of_states_microvolt_per_K": {"300 K": [-654, -456, -260, -93], "600 K": [-751, -552, -355, -169], "900 K": [-818, -619, -422, -234]}, "seebeck_coefficient_by_axis_microvolt_per_K": {"a": {"300 K": [-705, -507, -310, -121], "600 K": [-763, -565, -367, -168], "900 K": [-794, -596, -398, -199]}, "c": {"300 K": [null, null, -315, -139], "600 K": [-787, -588, -391, -196], "900 K": [-828, -629, -431, -235]}}, "conductivity_over_relaxation_time_1e18_per_ohm_m_s": {"300 K": [0.013, 0.13, 1.2, 10], "600 K": [0.0085, 0.085, 0.84, 7.6], "900 K": [0.0066, 0.066, 0.66, 6.1]}, "conductivity_over_relaxation_time_by_axis_1e18_per_ohm_m_s": {"a": {"300 K": [0.0085, 0.085, 0.83, 6.8], "600 K": [0.0053, 0.053, 0.52, 4.6], "900 K": [0.0038, 0.038, 0.38, 3.4]}, "c": {"300 K": [null, null, 2.1, 17], "600 K": [0.015, 0.15, 1.5, 14], "900 K": [0.012, 0.12, 1.2, 12]}}, "fermi_level_above_the_conduction_band_bottom_eV": {"300 K": [-0.16, -0.1, -0.03, 0.04], "600 K": [-0.37, -0.25, -0.13, 0.0], "900 K": [-0.6, -0.42, -0.24, -0.05]}, "conductivity_mass_in_electron_masses": {"300 K": [2.2, 2.2, 2.3, 2.8], "600 K": [3.3, 3.3, 3.3, 3.7], "900 K": [4.2, 4.2, 4.3, 4.6]}, "seebeck_mass_in_electron_masses": {"300 K": [5.2, 5.2, 5.2, 5.1], "600 K": [4.5, 4.5, 4.5, 4.2], "900 K": [4.0, 4.0, 4.0, 3.8]}, "highest_power_factor_over_relaxation_time_1e10_W_per_m_K2_s": {"300 K": 19, "600 K": 26, "900 K": 30}, "doping_at_that_power_factor_per_cm3": {"300 K": 6e+20, "600 K": 1e+21, "900 K": 1e+21}, "seebeck_coefficient_at_that_power_factor_microvolt_per_K": {"300 K": -173, "600 K": -188, "900 K": -222}, "gap_of_these_bands_eV": 5.4}, "ground_state": {"method": "r²SCAN", "program": "dft", "energy_above_hull_meV_per_atom": 0, "magnetic_order": "none"}, "notes_on_the_results": {"notes": ["The bands are r²SCAN's, corrected by a fit to HSE06's own levels at 34 k-points. Near the edges the fit misses a point that is left out of it by about 4 meV, on average.", "The bands have a gap of 5.40 eV, against a gap of 4.47 eV in r²SCAN with spin–orbit coupling.", "Within 0.3 eV of their bottom, the conduction bands have minima at a point near k = (0.25, 0, 0.5) (6 valleys) and at a point near k = (0, 0.18, 0.69) (6 valleys, 0.13 eV higher). Here k is in the reciprocal axes of the conventional cell. Valleys with a barrier of under 15 meV between them count as one. Where two bands cross, the interpolation can make the crossing look like a valley.", "The sums count the calculated bands' states within 1.2 eV of the band edges, with BoltzTraP2's limit on the Fermi function's argument (fd._FD_XMAX) set to 60. For the second set, our script finds the mean squared velocity at each energy in bins of 0.005 meV, on up to eight randomly shifted k-meshes.", "BoltzTraP2 interpolated the bands from 594 k-points that symmetry leaves distinct, and misses further points near the edges by about 1 meV. The crystal's lattice planes lie up to 9.8 Å apart, so each k-point near a band edge was put on a line of 12 across the zone, at right angles to those planes. As a check, the sums were repeated with lines of half as many, and with a Fourier series that is smoother from one line to the next, each time with other random shifts. That changes the given tables of Seebeck coefficients and conductivities by 5% or less, with a coefficient's size taken as at least 86 μV/K and at most 500. Any that it changes by over 5%, or doesn't give, is null, as is an axis's coefficient wherever its conductivity is. So is any mass or power factor that rests on one, or itself changes by over 10%, or whose best doping isn't settled.", "The highest power factor is sought among the dopings of 10¹⁷ to 10²¹ per cm³ that give the coefficient the carriers' own sign, and leave the Fermi level within 0.5 eV of the gap. At 900 K it is still rising at one of those limits."]}, "run_times": {"this_property": ["r²SCAN+SOC single point with band energies, 8 runs (22 atoms, 32 k-points): from 12 s (bands at 4 k-points) to 1.9 min (bands at 76 k-points) on 16 vCPUs, summing to 6.6 min.", "Gaussian-process model of a hybrid's correction to the bands, 3 runs: 2 s each on 4 vCPUs (AMD EPYC), summing to 6 s.", "HSE06+SOC single point with band energies, 4 runs (22 atoms, 16 k-points, light settings): from 69 s (bands at 6 k-points) to 92 s (bands at 9 k-points) on 32 vCPUs (AMD EPYC), summing to 5.5 min.", "r²SCAN+SOC single point with band energies, 5 runs (22 atoms, 32 k-points): from 43 s to 91 s (both of those: bands at 65 k-points) on 16 vCPUs (Intel Xeon), summing to 4.7 min.", "BoltzTraP2, band interpolation and Boltzmann transport, 3 runs (22 atoms, 17 bands): from 60 s (594 irreducible k-points) to 65 s (573 irreducible k-points) on 4 vCPUs (Intel Xeon), summing to 3.1 min.", "BoltzTraP2, band interpolation and search for valleys (22 atoms, 17 bands, 274 irreducible k-points): 6 s on 4 vCPUs (Intel Xeon).", "Together these used 6.2 vCPU-hours."]}}